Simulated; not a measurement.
{"formula": "NbFeSn2", "space_group": "I4mm", "property": "plasma frequency and Fermi velocity", "method": {"name": "r²SCAN", "program": "The DFT code and BoltzTraP2 26.3.1", "known_error": "In our tests on 28 metals, its plasma frequencies missed the measured ones by 13% in the median and were mostly too high, most of all in the magnets Fe and FeSn, at 1.7 and 2.6 times the measured."}, "notes": ["BoltzTraP2 interpolated the bands from 1016 irreducible k-points. The sums over the Fermi surface are at 300 K, without spin–orbit coupling, averaged over magnetic domains. The plasma frequency is Drude's, unscreened. All electrons are taken to have one mean free path λ, which isn't calculated. Correlations that make electrons heavier are left out.", "These are the figures of the magnetic order that is given, and can change much with that order.", "The remaining notes are on the crystal's structure and ground state.", "r²SCAN puts the magnetic metals Cr, Fe and Co too low in energy beside many of their compounds, so one that has been made can seem unstable, most of all where that element is among its competing phases.", "A non-collinear magnetic order, of which none was calculated, may be lower.", "r²SCAN can give a metal moments that are too large, or that the real one lacks, and can choose the wrong order."], "caution": "The crystal's structure or ground state is in some doubt; see the notes after the results.", "values": {"plasma_frequency_eV": 2.17, "rms_fermi_velocity_1e5_m_per_s": 2.47, "resistivity_times_mean_free_path_1e-16_ohm_m2": 29.8, "lowest_plasma_frequency_eV": 1.15, "highest_plasma_frequency_eV": 2.53, "resistivity_times_mean_free_path_along_best_axis_1e-16_ohm_m2": 23.1, "resistivity_times_mean_free_path_along_worst_axis_1e-16_ohm_m2": 71.4}, "structure": {"cell": {"a": 3.156, "c": 15.864}, "sites": [["Nb", "2a", 0, 0, 0], ["Fe", "2a", 0, 0, 0.4074], ["Sn", "2a", 0, 0, 0.6248], ["Sn", "2a", 0, 0, 0.808]], "relaxed_in": "r²SCAN", "starting_structure": "a calculated one from the Alexandria database"}, "ground_state": {"method": "r²SCAN", "program": "dft", "energy_above_hull_meV_per_atom": 126, "magnetic_order": "antiferromagnetic"}, "notes_on_the_results": {"notes": ["The plasma frequency is 2.53 eV in the ab plane and 1.15 along c, with a root mean square of 2.17. On their own k-mesh, these sums have 0.59 states per eV and atom at the Fermi level.", "The resistivity times λ is 23.1 × 10⁻¹⁶ Ω m² in the ab plane and 71.4 along c, with a harmonic mean of 29.8.", "The remaining notes are on the crystal's structure and ground state.", "In its magnetic order, a distortion strains the crystal by up to 1.2%, which is averaged out in the structure that is given."]}, "run_times": {"this_property": ["r²SCAN single point with band energies, 6 runs (8 atoms, 576 k-points, spin-polarised): from 26 s (bands at 320 k-points) to 81 s (bands at 508 k-points) on 16 vCPUs, summing to 4.4 min.", "BoltzTraP2, band interpolation and Boltzmann transport, 3 runs (8 atoms, 8 bands): from 3 s (152 irreducible k-points) to 8 s (1,016 irreducible k-points) on 4 vCPUs (AMD EPYC), summing to 15 s.", "Together these used 71 vCPU-minutes."]}}